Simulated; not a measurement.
{"formula": "BaCdOS", "space_group": "P6_3mc", "property": "spin–orbit splittings at the band edges", "method": {"name": "r²SCAN with spin–orbit coupling", "program": "dft", "known_error": "In our tests on 11 semiconductors with no atom heavier than tellurium, r²SCAN's split-off energies were typically 5% under the measured ones (in Carrier and Wei, arXiv:cond-mat/0403409), while its gaps are usually too narrow, and its spin splittings have had only one test against measurement (Sakano et al., arXiv:1205.3005)."}, "notes": ["The bands, and so the gap, were made self-consistent with spin–orbit coupling, with no atom moved.", "The remaining notes are on the crystal's structure and ground state.", "The gap of an oxide of Zn, Cd, In or tetravalent Sn in r²SCAN is often half the real one."], "caution": "Some of these results are doubtful; see the notes after them.", "values": {"r²SCAN_gap_without_the_coupling_eV": 2.4, "r²SCAN_gap_with_the_coupling_eV": 2.39, "valence_top_at": "H", "conduction_bottom_at": "Γ", "valence_spin_splitting_meV": 0, "conduction_spin_splitting_meV": 0, "conduction_spin_splitting_coefficient_α_eV_Å": "under 0.05"}, "structure": {"cell": {"a": 4.215, "c": 12.425}, "sites": [["Ba", "2b", "1/3", "2/3", 0], ["Cd", "2a", 0, 0, 0.2328], ["O", "2a", 0, 0, 0.0618], ["S", "2b", "1/3", "2/3", 0.3058]], "relaxed_in": "r²SCAN", "starting_structure": "a calculated one, made by putting other elements into a structure from the Materials Project or the Crystallography Open Database and relaxing it with the learned potential PET-OMat"}, "ground_state": {"method": "r²SCAN", "program": "dft", "energy_above_hull_meV_per_atom": 0, "magnetic_order": "none"}, "notes_on_the_results": {"notes": ["Without the coupling, the valence edge at Γ has three levels within 36 meV. With it, the second pair of levels there lies 24 meV lower than the first, and the third 75 meV lower. The closest fit to one threefold level has a split-off energy of 57 meV. That doesn't count as a value, since without the coupling another level lies only 237 meV beyond them, and may be among those pairs.", "Without the coupling, the conduction edge isn't a threefold level that lies clear of the other bands, so it gets no split-off energy.", "Spins at the valence edge: the band's two branches lie within 1 meV of each other. The edge is a valley away from the k-points at which time reversal makes them meet, so it has no linear coefficient.", "Spins at the conduction edge: the band's two branches lie within 1 meV of each other. Near Γ they have no splitting that is linear in k, or one with a coefficient under 0.05 eV Å. The fit gives about 0.044, which is too small to be resolved here."]}, "run_times": {"this_property": ["r²SCAN+SOC single point with band energies (8 atoms, 72 k-points, with a search for the band edges over many further k-points): 26 s on 16 vCPUs (Intel Xeon)."]}}